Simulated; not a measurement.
{"formula": "Cu5ScS4", "space_group": "Immm", "property": "orbital make-up of the electronic states", "method": {"name": "r²SCAN, with Löwdin's projections of the states", "program": "our DFT code", "known_error": "In our tests on 61 crystals, our DFT code and VASP agreed within 0.05 eV on a centre and 1 point on a share nine times in ten, but another choice of orbitals often changes a share by 10 to 60% of itself, and typically moves a centre by 0.1 eV, or by 0.3 for an early metal's d and 0.7 for a metal's p."}, "notes": ["Our DFT code projects the states on free atoms' orbitals, made orthogonal by Löwdin's method, and our own script averages over energy, so counts and shares are approximate.", "A shell's centre is the mean energy of the middle 80% of its filled states, over all its element's atoms, and its marks are the means around their 10% and 90% points. Its count includes its share of the bonds, so a formally empty shell has one too.", "Energies are from the valence-band top, and states are counted down to −12 eV, or −17 for Sc 3d and S 3p. A shell may have gaps between its marks, so its centre is a mean and needn't be a level. Weight in a distant band can pull a mark far out, and the centre too.", "The shares of the highest filled and the lowest empty state are means over any states that are degenerate with them. Those within 0.3 eV can differ, since a flatter band nearby can outweigh that state.", "The rest of the states lies in shells that aren't named, such as most elements' outer s, or in no orbital, as between the atoms. At the lowest empty state it is so large that the named shells are a poor description. Most metals' empty p shells aren't projected on, so their neighbours' counts and shares take in part of that weight.", "The d shell of Sc is wide enough to take in part of the neighbours' states, so its weight in the filled states can be too high.", "The remaining notes are on the crystal's structure and ground state.", "r²SCAN puts Cu's and Ag's filled d levels too high, so such a compound's gap is typically 0.6 to 1.1 eV too narrow, and can close."], "values": {"filled_shells": {"Cu 3d": {"electrons_per_atom": 9.8, "centre_eV": -2.7, "lower_mark_eV": -4.5, "upper_mark_eV": -1.5}, "Sc 3d": {"electrons_per_atom": 1.8, "centre_eV": null, "lower_mark_eV": null, "upper_mark_eV": -1.2}, "S 3p": {"electrons_per_atom": 5.0, "centre_eV": -4.99, "lower_mark_eV": -7.0, "upper_mark_eV": -1.3}}, "shares_within_0.3_eV_of_the_valence_band_top_percent": {"Cu 3d": 47, "S 3p": 47, "Sc 3d": 2, "the rest": 3}, "shares_within_0.3_eV_of_the_conduction_band_bottom_percent": {"Sc 3d": 79, "S 3p": 8, "Cu 3d": 5, "the rest": 9}, "shares_of_the_highest_filled_state_percent": {"S 3p": 51, "Cu 3d": 48, "the rest": 1}, "shares_of_the_lowest_empty_state_percent": {"Sc 3d": 29, "Cu 3d": 4, "S 3p": 2, "the rest": 66}}, "structure": {"cell": {"a": 3.73, "b": 6.817, "c": 12.391}, "sites": [["Cu", "2a", 0, 0, 0], ["Cu", "8l", 0, 0.2122, 0.3185], ["Sc", "2d", 0.5, 0, 0.5], ["S", "4h", 0, 0.2693, 0.5], ["S", "4j", 0.5, 0, 0.2846]], "relaxed_in": "r²SCAN", "starting_structure": "a calculated one from the Alexandria database"}, "ground_state": {"method": "r²SCAN", "program": "our DFT code", "energy_above_hull_meV_per_atom": 97, "magnetic_order": "none"}, "notes_on_the_results": {"notes": ["Part of Sc 3d lies far down, among the s bands, which pull its lower mark down to −10.5 eV, and can pull its centre too, which comes out at −4.09 eV, so neither is given as a value."]}, "run_times": {"this_property": ["Our DFT code, r²SCAN single point with density of states (10 atoms, 8×8×8 k-mesh, 16×16×16 k-mesh for the density of states): 31 s on 16 vCPUs (AMD EPYC)."]}}